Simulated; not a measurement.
{"defect": "a vacancy of Ti", "place": "in the electrode's outer plane at interface 1", "stack": "orthorhombic Hf₀.₅Zr₀.₅O₂ between TiN(111) electrodes", "series": ["The electrode's outermost Ti site at interface 1, in a stack of orthorhombic Hf₀.₅Zr₀.₅O₂ between TiN(111) electrodes, by what takes it", "A vacancy of Ti, in a stack of orthorhombic Hf₀.₅Zr₀.₅O₂ between TiN(111) electrodes, by its depth"], "model": "The clean cell has 356 atoms and an area of 160 Å², with sides of 15.2 and 10.5 Å. It repeats the electrode and the oxide with no vacuum, so it's a shorted capacitor with two interfaces, whose outer planes of metal are 17.9 Å apart. The electrode is 7 atomic planes of rock-salt TiN(111), ending in Ti. It's strained by +1.6% and +1.3% in the plane, to fit the oxide, which has r²SCAN's lattice. The oxide has its exact formula, with no further oxygen for the electrode. Its interior is polarised across the layers, from interface 2 towards interface 1, and its planes of Hf and Zr alternate. From interface 1 to 2, its planes of 12 cations have 12, 24, 24, 24, 24, 24 and 12 O atoms before, between and after them. The learned potential PET-MAD annealed its faces from 2200 K, with springs that kept the electrode whole and the layers from mixing. r²SCAN took the lowest of 3 such stacks, tried 28 local disturbances on it (none of the last round lowered it by over 0.06 eV), and relaxed its atoms and period. It is one model, and a real interface has many structures.", "method": "Plane-wave PAW DFT, with waves that fade out about a cutoff of 510 eV and end at 561, a shifted 2×2×1 k-mesh and 0.2 eV of Gaussian smearing, extrapolated to none. The meta-GGA r²SCAN relaxed all the atoms. The screened hybrid HSE06, the meta-GGA LAK and the GGA PBEsol are single points on its structures. Each functional's last run had a search for lower electronic states, and a free spin unless a note says otherwise. A hybrid gives the oxide the widest gap of these, and is the least suited to the metal. The learned potential PET-MAD relaxed 21 starts at this site. r²SCAN relaxed 2 of the resulting forms. Before r²SCAN's lowest form was chosen, another learned potential relaxed 64 distortions of the best so far, and r²SCAN relaxed 3 of the new forms that it gave. The lattice is the clean stack's. Every formation energy includes r²SCAN's step to a 4×4×1 mesh, which is +0.01 eV. The oxide's band edges are its bulk's in the same functional, lined up by the potential at its inner atoms. The cell is neutral, so any charge on the defect comes from the electrodes, whose Fermi level sets it. Every value is for this cell's 6.3 × 10¹³ defects per cm², with no correction to a lone defect. Inside the oxide that density favours smaller charges, lowers a positive defect's levels and raises a negative one's. No value has vibrations or temperature.", "known_errors": "Against 10 measured barriers for electrons, in stacks with stoichiometric interfaces, HSE06 was 1.34 eV off on average (42% of their size), mostly too low. That failed our check, as it did no better between like cases than predicting no change. Against 8 measured barriers for electrons, in stacks with oxidised interfaces, HSE06 was 0.80 eV off on average (25% of their size), mostly too low. That failed our check, as it did no better between like cases than predicting no change. A defect's shift of the barrier had the measured sign in 9 of 9 cases in HSE06, as a median over sites, though 7 of those medians were under 0.1 eV. No formation energy or size of a shift was checked. Where this model's barriers differ from a real gate's, a defect inside the oxide can take another charge there, and its energy differs by about its charge times that. In r²SCAN, doubling the cell's area (at one k-point) lowered the formation energies of charged defects inside the oxide by 0.07 to 0.21 eV in HfO₂ (four cases, averaging 3.5% of their mean size) and by 0.4 to 0.5 eV in SiO₂ (three, 23%). It moved two in amorphous Al₂O₃ by −0.1 and +0.7 eV, the second of which had rebuilt the small cell's glass, and two at an interface by up to 0.06 eV. A harder search, from other random starts, agreed within 0.02 eV in 22 of 23 sampled cases, and lowered one O vacancy in a glass by 1.4 eV (23%). Both used only PET-MAD. Further starts from another learned potential lowered 5 of 50 cases by over 0.1 eV, by a median of 0.4 eV (19%) and up to 4.8, and the method says whether this case had those. No search annealed, so a lower form can still be missed, above all in a glass.", "notes": ["In r²SCAN Zr162 has left its own site and taken the Ti's, so the values include that move, and the vacancy is no longer at the place given.", "In r²SCAN N116 has left its site, 1.2 Å inside the electrode from interface 1, for a place 3.1 Å away and 1.3 Å from the electrode's outer plane at interface 1. So the values are of the defect together with that rearrangement.", "In r²SCAN the bonding also changed over 5 Å from the defect (O186–Zr234), which is particular to this model, and the bands' shifts include that dipole. Atoms there moved by up to 0.9 Å, so in another cell the energy could differ by half an eV or more.", "The barrier's shift is this form's, and not the defect's in general. In r²SCAN another form, in which no atom has left its site, is 1.09 eV higher, and at this cell's density shifts it by −0.04 eV instead of +0.26.", "In HSE06, LAK, r²SCAN and PBEsol the oxide's inner atoms hold a little charge at the Fermi level, in the tails of the electrode's states or in states of their own.", "With a free spin HSE06 makes a false magnet of this electrode (0.10 μB on its average atom), so its values here have no spin.", "In LAK the spins of far atoms differ from the clean stack's, which adds noise to that energy."], "conventions": "A formation energy exchanges atoms with hcp Ti. A solid element has its r²SCAN structure and no spin, and a hybrid's energy for a metal is a doubtful zero. Edges and peaks count from the Fermi level, and the near atoms' places from the defect, with z rising through the oxide from interface 1 to 2. The barrier runs from the Fermi level to the oxide's conduction edge. The bands' shift fades towards a far electrode because the two are shorted. The barrier's shift follows that of the bands back to the nearer interface, and a positive one raises the electrode's effective work function.", "the_site_in_the_clean_stack_in_r²SCAN": [{"atom": "Ti137", "bonds_angstrom": ["N 2.05", "N 2.07", "N 2.10", "O 2.31", "Zr 3.46"], "bader_charge": 1.21}], "formation_energy_eV": {"HSE06": 0.87, "LAK": 1.18, "r²SCAN": 1.17, "PBEsol": 1.07}, "electron_barrier_of_the_clean_interface_eV": {"HSE06": 0.73, "LAK": 0.5, "r²SCAN": 0.49, "PBEsol": 0.39}, "shift_of_that_barrier_eV": {"HSE06": 0.3, "LAK": 0.27, "r²SCAN": 0.26, "PBEsol": 0.22}, "agreement_of_the_functionals": {"formation_energy": "the same sign in all, with a spread of 0.31 eV, or 29% of its mean size", "shift_of_the_barrier": "the same sign in all, with a spread of 0.08 eV, or 30% of its mean size"}, "relaxed_structure": {"r²SCAN": {"bonds_angstrom": {"N117": {"Ti134": 2.06, "Ti96": 2.07, "Ti99": 2.1, "Ti95": 2.15, "Ti138": 2.16, "Zr162": 2.21}, "N116": {"Ti140": 2.09, "Zr157": 2.16, "Ti136": 2.16, "Zr164": 2.17, "Zr162": 2.26}, "N120": {"Ti140": 2.02, "Ti99": 2.05, "Ti121": 2.08, "Ti82": 2.13, "Ti98": 2.14, "Zr162": 2.22}, "O146": {"Ti133": 2.14, "Zr157": 2.22, "Ti134": 2.33, "Zr162": 2.35, "Zr158": 2.37}, "Zr162": {"N117": 2.21, "N120": 2.22, "N116": 2.26, "O146": 2.35}}, "distances_across_the_vacancy_angstrom": {"N116–N120": {"now": 3.1, "clean": 2.98}, "N117–N120": {"now": 3.06, "clean": 3.01}, "N117–N116": {"now": 4.46, "clean": 3.07}, "N116–O146": {"now": 3.28, "clean": 3.08}, "N117–O146": {"now": 3.32, "clean": 3.2}, "O146–Zr162": {"now": 2.35, "clean": 3.5}}, "new_bonds_between_host_atoms_angstrom": {"N116–Ti140": 2.09, "N116–Zr157": 2.16, "N116–Zr162": 2.26, "N116–Zr164": 2.17, "N117–Zr162": 2.21, "N120–Zr162": 2.22, "O146–Zr162": 2.35, "O186–Zr234": 2.45}, "broken_bonds_angstrom": {"Ti94–N116": 4.87, "Ti95–N116": 4.95, "Ti98–N116": 3.77, "N116–Ti133": 3.8, "O149–Zr162": 4.64, "Zr162–O171": 4.71, "Zr162–O175": 3.59, "Zr162–O185": 4.99, "Zr162–O186": 5.87, "Zr164–O187": 3.14}, "largest_move_of_a_host_atom_angstrom": {"within 5 Å": 3.29, "beyond": 0.85}, "near_atoms_angstrom": {"Zr162": [0.1, -0.02, 0.17], "N117": [0.09, 1.75, -1.15], "N120": [1.61, -0.9, -1.2], "N116": [0.15, -1.96, 1.32], "O146": [-1.68, 0.77, 1.48], "Ti133": [-2.9, -0.14, -0.02], "Ti99": [1.55, 0.82, -2.33], "Ti134": [-1.45, 2.53, -0.03], "Ti95": [-1.43, 0.89, -2.41], "Ti140": [1.54, -2.59, -0.11], "Ti98": [0.14, -1.85, -2.45], "Ti138": [1.65, 2.67, 0.03], "Ti121": [3.14, -0.05, -0.07], "Ti136": [-1.4, -2.81, 0.08], "Zr157": [-1.28, -1.07, 2.67], "N113": [-2.93, 1.67, -1.18], "N77": [0.09, -0.06, -3.6], "Ti96": [0.09, 3.46, -2.32], "Ti82": [3.15, -1.82, -2.35], "Zr164": [1.2, -3.41, 2.54], "Zr158": [-3.52, 1.6, 2.71]}}}, "other_minima_without_the_electronic_search": {"r²SCAN": [{"eV_higher": 0.15, "spin_in_the_oxide_muB": 0.1}, {"eV_higher": 0.22}, {"eV_higher": 0.46}, {"eV_higher": 1.09}]}, "electrons": {"HSE06": {"oxide_edges_nearest_the_defect_in_the_clean_stack_eV": {"valence": -4.83, "conduction": 0.73}, "bader_charges": {"N117": -2.0, "N116": -1.86, "N120": -1.93, "O146": -1.47, "Zr162": 1.27}, "their_changes_from_the_clean_stack": {"N117": -0.04, "N116": 0.07, "N120": 0.02, "O146": 0.0, "Zr162": -0.49}, "shift_of_the_oxide's_bands_eV_by_distance_from_that_interface": {"4 Å": 0.1, "7 Å": 0.21, "9 Å": 0.2, "12 Å": 0.16, "14 Å": 0.11}}, "LAK": {"oxide_edges_nearest_the_defect_in_the_clean_stack_eV": {"valence": -4.08, "conduction": 0.5}, "bader_charges": {"N117": -2.03, "N116": -1.88, "N120": -1.96, "O146": -1.46, "Zr162": 1.26}, "their_changes_from_the_clean_stack": {"N117": -0.04, "N116": 0.08, "N120": 0.01, "O146": 0.0, "Zr162": -0.42}, "spin_on_the_near_atoms_muB": 0.04, "shift_of_the_oxide's_bands_eV_by_distance_from_that_interface": {"4 Å": 0.09, "7 Å": 0.19, "9 Å": 0.19, "12 Å": 0.14, "14 Å": 0.1}}, "r²SCAN": {"oxide_edges_nearest_the_defect_in_the_clean_stack_eV": {"valence": -3.97, "conduction": 0.49}, "bader_charges": {"N117": -1.95, "N116": -1.83, "N120": -1.89, "O146": -1.44, "Zr162": 1.23}, "their_changes_from_the_clean_stack": {"N117": -0.04, "N116": 0.05, "N120": 0.01, "O146": 0.0, "Zr162": -0.47}, "spin_on_the_near_atoms_muB": 0.0, "shift_of_the_oxide's_bands_eV_by_distance_from_that_interface": {"4 Å": 0.08, "7 Å": 0.18, "9 Å": 0.18, "12 Å": 0.14, "14 Å": 0.09}}, "PBEsol": {"oxide_edges_nearest_the_defect_in_the_clean_stack_eV": {"valence": -3.49, "conduction": 0.39}, "bader_charges": {"N117": -1.85, "N116": -1.74, "N120": -1.79, "O146": -1.38, "Zr162": 1.19}, "their_changes_from_the_clean_stack": {"N117": -0.04, "N116": 0.04, "N120": 0.01, "O146": 0.0, "Zr162": -0.49}, "spin_on_the_near_atoms_muB": 0.0, "shift_of_the_oxide's_bands_eV_by_distance_from_that_interface": {"4 Å": 0.07, "7 Å": 0.15, "9 Å": 0.15, "12 Å": 0.12, "14 Å": 0.09}}}, "run_times": ["search of the defect's forms with the learned potential PET-MAD (355 atoms): 224 s on 16 vCPUs (AMD EPYC).", "relaxation with r²SCAN (356 atoms): 15 s on one H200.", "single point with r²SCAN (356 atoms): 3,447 s on 32 vCPUs (AMD EPYC).", "relaxation with r²SCAN, 2 runs (355 atoms): 3,236 to 4,181 s each on 32 vCPUs (AMD EPYC 9755, Intel Xeon).", "relaxations with a learned potential, and not DFT (355 atoms): 10 s on one shared H100.", "relaxation with r²SCAN, 4 runs (355 to 356 atoms): 82 to 128 s each on one H100.", "single point with r²SCAN, 2 runs (355 atoms): 188 to 354 s each on one H100.", "single point with r²SCAN (356 atoms): 243 s on one H200.", "single point with HSE06, 2 runs (356 atoms): 126 to 2,699 s each on one H200.", "single point with HSE06 (355 atoms): 139 s on one H100.", "single point with LAK (356 atoms): 6,548 s on 32 vCPUs (AMD EPYC).", "single point with LAK (355 atoms): 202 s on one H100.", "single point with PBEsol (356 atoms): 561 s on 32 vCPUs (AMD EPYC).", "single point with PBEsol (355 atoms): 42 s on one H100."]}